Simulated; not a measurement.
{"formula": "Ba3Te2Se", "space_group": "Immm", "property": "refractive index and optical absorption", "method": {"name": "r²SCAN+rVV10 by independent particles, moved to HSE06's gap, without excitons, local fields, phonons or spin–orbit coupling", "program": "dft", "known_error": "In our tests on 54 crystals with direct gaps over 1.2 eV, it missed the refractive index measured below the gap by 3% on average, while Abbe numbers were about a quarter too high, and absorption near the edge was often only half the measured."}, "notes": ["If p, d or f levels of Te form a band edge, spin–orbit coupling mixes them, which can brighten a weak or forbidden transition, though not one that parity forbids.", "The onsets share the error of HSE06's gap. In our tests on 150 semiconductors to which it gave 1 to 4 eV, HSE06 missed the measured gap by 0.3 eV on average, and was up to about 1 eV too narrow in ionic ones.", "Coordinates of k are in the reciprocal axes of the conventional cell.", "The remaining notes are on the crystal's structure and ground state.", "The gap in r²SCAN+rVV10 is typically 20 to 30% too narrow, by our tests.", "With spin–orbit coupling a gap in r²SCAN+rVV10 is usually too narrow, so it needn't be nearer the real one than the gap without."], "caution": "Some of these results are doubtful; see the notes after them.", "values": {"refractive_index_at_long_wavelengths": 2.29, "electronic_permittivity": 5.25, "refractive_index_at_589_nm": 2.48, "birefringence_at_long_wavelengths": 0.005, "birefringence_at_589_nm": 0.007, "abbe_number": null, "onset_of_direct_absorption_at_1_per_μm_eV": 2.71, "onset_above_band_gap_eV": 0.36, "onset_of_direct_absorption_at_10_per_μm_eV": 2.95, "direct_absorption_at_589_nm_per_μm": 0, "efficiency_of_an_ideal_solar_cell_0.5_μm_thick_by_direct_absorption_percent": 7.4}, "structure": {"cell": {"a": 4.851, "b": 6.9, "c": 14.613}, "sites": [["Ba", "2a", 0, 0, 0], ["Ba", "4i", 0, 0, 0.3431], ["Te", "4j", 0.5, 0, 0.1692], ["Se", "2d", 0.5, 0, 0.5]], "relaxed_in": "r²SCAN+rVV10", "starting_structure": "a calculated one from the Alexandria database"}, "ground_state": {"method": "r²SCAN+rVV10", "program": "dft", "energy_above_hull_meV_per_atom": 17, "magnetic_order": "none"}, "notes_on_the_results": {"notes": ["Every transition is moved up by 0.43 eV, which makes the least direct gap 2.64 eV, as in HSE06. The band gap in HSE06 is 2.35 eV, and without phonons nothing is absorbed between the two.", "The transition across r²SCAN+rVV10's least direct gap, at the zone-boundary point k = (0, 0, 1), is forbidden or nearly so: its Kane energy 2|p|²/m is under 0.01 eV. The first transition at that point whose mean Kane energy is 1 eV or more lies 0.07 eV higher.", "The polarisations' onsets lie close together: their spread, from where one reaches 1 per μm to where all do, is 0.05 eV.", "Up to 10 eV, the mean ε₂, smoothed by 0.1 eV, has peaks of 8.3 at 6.1 eV and 2.1 at 9.6 eV.", "The mean index rises by 0.2211 from 656 to 486 nm, for an Abbe number of 6.7, which doesn't count, since the crystal absorbs at or near those wavelengths.", "Sunlight (AM1.5G) offers 8.2 mA/cm² above the band gap of 2.35 eV, of which a film 500 nm thick on a mirror, with no reflection at its front, absorbs 3.9 by direct transitions. With only the radiative loss of a perfect absorber with that gap, a film's efficiency would be 7.4%.", "Spin–orbit coupling, which is left out, narrows the least direct gap by 0.14 eV, and may move the onsets by as much.", "The remaining notes are on the crystal's structure and ground state.", "Another structure of this formula, one from OQMD in space group P-3m1, lies 5 meV per atom below the crystal."]}, "run_times": {"this_property": ["HSE06 single point with band energies, 2 runs (6 atoms, 48 k-points): 11 s (bands at 1 k-point) and 15 s (bands at 4 k-points) on 16 vCPUs (AMD EPYC).", "r²SCAN+rVV10 single point with independent-particle optics (6 atoms, 64 k-points, 32-point k-mesh for the optics, 96 bands, k·p interpolation between the k-points): 48 s on 4 vCPUs (AMD EPYC).", "r²SCAN+rVV10 single point with independent-particle optics (6 atoms, 64 k-points, 1 k-point for the optics, 29 empty bands): 22 s on 4 vCPUs (AMD EPYC).", "Together these used 12 vCPU-minutes."]}}